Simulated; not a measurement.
{"formula": "Mn2NiZnN", "space_group": "P4/mmm", "property": "Bader charges", "method": {"name": "r²SCAN, with Bader's analysis of the density", "program": "our DFT code", "known_error": "In our tests on over 100 crystals, our DFT code's and VASP's mean charges of an element differed by 0.01 e in the median, and by about 0.3 e at most, in perchlorates, where our DFT code's match a calculation with all the electrons."}, "notes": ["Sites are numbered by element in the order of the structure's list, and are given only where an element's atoms differ by 0.05 e or more.", "A range is over the atoms of one site, which the magnetic order or its distortion makes unlike.", "A Bader charge is not an oxidation state: in a salt it's usually smaller, and in an alloy it also counts how the atoms share the space.", "Our own script averages the atoms' charges, and gives any maximum of the density on a bond between two like atoms of a non-metal or metalloid to those atoms.", "Electrons between the atoms, as in an electride, count as an atom's unless the density has a maximum there.", "The remaining notes are on the crystal's structure and ground state.", "r²SCAN can give a metal moments that are too large, or that the real one lacks, and can choose the wrong order."], "caution": "The crystal's structure or ground state is in some doubt; see the notes after the results.", "values": {"mean_charges_e": {"Mn": 0.8, "Ni": 0.13, "Zn": -0.21, "N": -1.52}, "charges_of_unlike_sites_e": {"Zn": {"from": -0.24, "to": -0.18}}, "mean_basin_volumes_Å3": {"Mn": 11.1, "Ni": 12.0, "Zn": 15.0, "N": 8.9}}, "structure": {"cell": {"a": 3.894, "c": 3.827}, "sites": [["Mn", "2e", 0, 0.5, 0.5], ["Ni", "1a", 0, 0, 0], ["Zn", "1c", 0.5, 0.5, 0], ["N", "1b", 0, 0, 0.5]], "relaxed_in": "r²SCAN", "starting_structure": "a calculated one from the Alexandria database"}, "ground_state": {"method": "r²SCAN", "program": "our DFT code", "energy_above_hull_meV_per_atom": 90, "magnetic_order": "antiferromagnetic"}, "notes_on_the_results": {"notes": ["The remaining notes are on the crystal's structure and ground state.", "In its magnetic order, a distortion shifts atoms by up to 0.02 Å, which is averaged out in the structure that is given."]}, "run_times": {"this_property": ["Our DFT code, r²SCAN single point with Bader charges (20 atoms, 400 k-points, spin-polarised): 30 s on 16 vCPUs (AMD EPYC)."]}}